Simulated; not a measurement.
{"formula": "NiRh2Ir", "space_group": "P4mm", "property": "optical response and colour of a metal", "method": {"name": "r²SCAN", "program": "dft", "known_error": "In our tests on 21 metals, its reflectance near 633 nm missed the measured one by 4 percentage points in the median, but by 19 to 28 in copper, TiN and AuAl₂, and in an earlier test by 38 in VN."}, "notes": ["The spectrum is that of independent particles, without local fields or spin–orbit coupling. The free electrons' damping isn't calculated, but taken as 0.1 eV. The transitions between bands are smeared by 0.1 eV, and their lifetimes, which would smooth peaks and dips, are left out.", "A reflectance is a flat surface's at normal incidence, and the colour is that of its mirror reflection in daylight. They and ε are means over polarisations. The film is free-standing and has that mean ε, and the sunlight is AM1.5G. The sphere is far smaller than the wavelength, and a value for a range is a mean over photon energy. The dip is the lowest clear local minimum from 390 to 750 nm, and its place is only rough.", "These are the figures of the magnetic order that is given, and can change much with that order. The plasma energy and colour can be far off if the moments are false.", "The lowest plasmon is taken as the first energy at which ε₁ rises through zero with an ε₂ under 2, or under 5 if that zero is sharp. The strongest peak of energy loss can lie far higher. Over 8 eV ε₁ often grazes zero, so the plasmon can be many eV wide, and another zero could have counted. Its energy hasn't been tested against measurement."], "caution": "The crystal's structure or ground state is in some doubt; see the notes after the results.", "values": {"unscreened_plasma_energy_of_free_electrons_eV": 7.34, "least_unscreened_plasma_energy_over_polarisations_eV": 6.94, "polarisation_of_plasmon_and_onset": "none, as they are those of the mean ε", "lowest_plasmon_eV": 8.81, "interband_onset_eV": null, "reflectance_percent": {"450 nm": 75, "550 nm": 79, "633 nm": 80, "650 nm": 80}, "permittivity_at_633_nm": {"ε1": -32, "ε2": 32}, "dip_in_reflectance": {"wavelength_nm": 390, "reflectance_percent": 69}, "interband_ε2": {"0.5 eV": 211, "0.75 eV": 120, "1 eV": 75, "1.25 eV": 54, "1.5 eV": 44, "2 eV": 30, "3 eV": 14, "5 eV": 4.5}, "plasmonic_quality_−ε1/ε2_at_633_nm": 1.0, "colour_CIELAB": {"L*": 91, "a*": 0, "b*": 3, "C*": 3}, "sunlight_absorbed_by_an_opaque_piece_percent": 19, "daylight_through_a_10_nm_film_percent": 11, "width_of_hyperbolic_range_eV": 0.0, "absorption_of_a_small_sphere_in_water_um2_per_um3": {"400 to 700 nm": 7.7, "700 to 1350 nm": 1.6}, "mean_interband_ε2_from_800_to_2500_nm": 91}, "structure": {"cell": {"a": 2.683, "c": 7.273}, "sites": [["Ni", "1a", 0, 0, 0], ["Rh", "1a", 0, 0, 0.4978], ["Rh", "1b", 0.5, 0.5, 0.7609], ["Ir", "1b", 0.5, 0.5, 0.2377]], "relaxed_in": "r²SCAN", "starting_structure": "a calculated one from the Alexandria database"}, "ground_state": {"method": "r²SCAN", "program": "dft", "energy_above_hull_meV_per_atom": 41, "magnetic_order": "ferromagnetic"}, "notes_on_the_results": {"notes": ["The free electrons' plasma energy is 7.34 eV (7.5 across c and 6.9 along c). With the transitions between bands, the lowest plasmon lies at 8.81 eV, where the mean ε₁ rises through zero and ε₂, with the free electrons' part, is 2.0.", "The mean ε₂ of the transitions between bands is already over 1 at 0.3 eV, the lowest energy that is looked at, so no onset is given. A clear window, in which it stays under 1 just above the plasmon, is looked for only where the plasmon lies under 5 eV.", "The absorption of a small sphere of it in water has no strong, clear peak between 0.5 and 5 eV, but rises to 82 μm² per μm³ by 5 eV. The sphere's plasmon needs ε₁ near −3.5 and a small ε₂.", "The remaining notes are on the crystal's structure and ground state.", "DFT often gives a metal weak moments that the real one lacks, so this one's may not be real."]}, "run_times": {"this_property": ["r²SCAN single point with independent-particle optics (4 atoms, 3,888 k-points, 75 bands, k·p interpolation between the k-points, spin-polarised): 6.8 min on 4 vCPUs (Intel Xeon)."]}}